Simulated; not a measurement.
{"formula": "Mo2O4(P2O7)", "space_group": "Pnma", "property": "point defect", "of": {"defect": "Ta on Mo's site", "site": ["Mo", "4c", 0.2498, 0.25, 0.4778]}, "method": {"name": "HSE06 supercell at one k-point, with the atoms held where r²SCAN left them after a search in PBEsol, and corrected for its size", "program": "VASP 6.6.1, with our DFT code for the band gap and the permittivities, and pydefect 0.10.1 for the correction"}, "notes": ["VASP then ran HSE06 on five of the defect's structures and on the perfect cell, with the atoms held. Those are the states that were stable in r²SCAN or might become so, with any other spin that lay lowest in PBEsol but that neither of the two could hold, and the hybrid hasn't tested any other charge. The valence-band top is the perfect cell's highest level, moved by r²SCAN's step from its k-point to the true top, and the gap of 4.2 eV is HSE06's by our DFT code.", "The remaining notes are on the crystal's structure and ground state.", "A real form can lie above another if it is made at high pressure or temperature. DFT can also misrank two forms, as r²SCAN puts rutile above anatase, and hcp Co above bcc.", "In a wide-gap oxide of Ti, V, Nb, Ta, Mo or W, the gap in r²SCAN is typically 0 to 15% below the measured edge of absorption, by our tests."], "caution": "Some of these results are doubtful; see the notes after them.", "values": {"stable_charges": null, "transition_levels": null}, "structure": {"cell": {"a": 12.681, "b": 6.315, "c": 10.621}, "sites": [["Mo", "4c", -0.0005, 0.25, 0.2231], ["Mo", "4c", 0.2498, 0.25, 0.4778], ["P", "4c", 0.0306, 0.25, 0.6883], ["P", "4c", 0.3436, 0.25, 0.9861], ["O", "4c", 0.046, 0.25, 0.0758], ["O", "4c", 0.107, 0.25, 0.5806], ["O", "4c", 0.112, 0.25, 0.3145], ["O", "4c", 0.3299, 0.25, 0.6019], ["O", "4c", 0.3363, 0.25, 0.3516], ["O", "4c", 0.4101, 0.25, 0.1006], ["O", "4c", 0.414, 0.25, 0.8633], ["O", "8d", 0.037, 0.0547, 0.7719], ["O", "8d", 0.2265, 0.5558, 0.4703]], "relaxed_in": "r²SCAN", "starting_structure": "a measured one from the Crystallography Open Database"}, "ground_state": {"method": "r²SCAN", "program": "our DFT code", "energy_above_hull_meV_per_atom": 17, "magnetic_order": "none"}, "notes_on_the_results": {"notes": ["Charges from +3 to −1 were calculated, in a supercell of 120 atoms whose images lie 12.4 Å apart. There, at one mean-value k-point, away from Γ, VASP relaxed 19 defect structures with PBEsol, and then, with r²SCAN, the best at each charge that the defect held. A relaxation stops, often at its first step in the second functional, once it is predicted to gain under 4 meV more in the first or 8 meV in the second, and that gain is counted. One that runs out of steps may have up to 50 meV left. The size correction (after Kumagai and Oba) uses a static permittivity of 5.9 to 10.5 by axis. Of two sites it is on the one that is lowest at a charge of −1, by 0.28 eV in PBEsol. Its other charges were started only there, and on another site its levels may differ.", "Its levels in HSE06 aren't settled, since not every run finished soundly.", "Counting from the valence-band top, the study from r²SCAN's energies, in the same gap, has (+2/0) at 1.76 eV; (0/−1) at 1.85 eV.", "These further numbers aren't settled. By HSE06's own states, at +2, +1, 0 and −1, (+2/+1) lies 1.82 eV above the valence-band top, (+1/0) lies 1.82 eV above the valence-band top and (0/−1) lies 1.89 eV above the valence-band top.", "The remaining notes are on the crystal's structure and ground state.", "The crystal lies 17 meV per atom above another structure of this formula, one built by analogy with a form of W₂P₂O₁₁, in space group Pnma too but with its atoms arranged differently."], "on_the_method": {"known_error": "Only two deep acceptors' levels were checked, which were 0.06 and 0.13 eV deeper than measured."}}, "run_times": {"this_property": ["Our DFT code, r²SCAN single point (60 atoms, 12 k-points): 30 s on 4 vCPUs (AMD EPYC).", "Our DFT code, HSE06 single point with band energies (60 atoms, 12 k-points, bands at 2 k-points): 5.6 min on 32 vCPUs (AMD EPYC).", "Our DFT code, r²SCAN single point with band energies (60 atoms, 45 k-points, bands at 4 k-points): 19 s on 16 vCPUs (AMD EPYC).", "Our DFT code, r²SCAN DFPT Γ-point phonons, permittivity and Born charges with their ground state (60 atoms, 12 k-points, further k-points of its own for the field's response): 3.7 min on 16 vCPUs (AMD EPYC).", "pydefect, finite-size charge corrections, 23 runs: 2 to 4 s each on 4 vCPUs (AMD EPYC), summing to 65 s.", "Its runs, timed or not, include those on the perfect crystal, and the semilocal search for the defect's structures."]}}